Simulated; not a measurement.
{"film": "amorphous In–Zn oxide (In:Zn = 2:1)", "defect": "one added H", "method": "Plane-wave PAW DFT in VASP 6.6.1, with the potentials In_d, Ga_d_GW, Zn, O and H, at 450 eV, in a periodic amorphous cell of about 72 metal atoms, made self-consistent at the one k-point (¼, ¼, ¼). Each run begins with a rough one in PBEsol, which in a charged cell gives a BRMIX warning, as it starts from neutral atoms. Every run is a single point at a structure that r²SCAN relaxed in our DFT code, in a cell that a learned potential had quenched. A defect's structure is a minimum from a search about one site. It needn't be the lowest there, nor its charge the stable one. The cell has one defect for about 100 O, and a uniform background cancels any charge. Its O are matched to the perfect film's by the least movement, which also names any vacant site, and a distance from the defect is from the nearest of that site and its H. r²SCAN and LAK are meta-GGAs, and HSE06 is a screened hybrid. A quadrupole coupling, as NMR sees it, is C_Q = eQV_zz/h, where V_zz is the largest principal value in size of the electric field gradient at the nucleus, with the atoms at rest and no spin. η is that tensor's asymmetry, from 0 to 1, and near 1 the sign of C_Q means little. Q is 2.85783 for ²H, −25.58 for ¹⁷O, 772 for ¹¹⁵In, 107 for ⁷¹Ga and 122 for ⁶⁷Zn, in mb (Pyykkö, Mol. Phys. 116, 1328, 2018), the last good to 8%. The cores are frozen, so their polarisation is left out. The atoms described are any H, any hydroxyl's O, the nearest metal to any H on metal and, where electrons are trapped, the nearby metal or pair of metals whose spheres gain most s electrons in r²SCAN. Beside an H, those must also match the metals that hold the electrons in our DFT code. If that leaves no O or no metal, the most changed one is added, which is that within 4 Å whose 1s level the defect moves most, up or down. In, Ga and Zn count as bonded to O within 2.65, 2.35 and 2.5 Å, and to H within 2.45, 2.2 and 2.25, and H to O within 1.3.", "film's_making": "The film is modelled by 8 cubic, periodic and stoichiometric cells of 168 atoms, with no surface and no hydrogen of their own. A learned potential cooled each from a melt, at 30 K/ps from 1,900 to 700 K, at no pressure. Most compositions were cooled more slowly, but those like this one then tend to crystallise. r²SCAN relaxed the cells to zero pressure, though a cube keeps a shear stress of about 1 GPa, and aged them: it put a vacancy (neutral, and +2) or a proton at each O, or a hydride beside each metal atom, relaxed, undid that and relaxed again, and kept any form that was over 0.04 eV lower with no O–O or metal–metal bond. A wider search can still find lower ones. A sputtered or ALD film isn't made so, and its structure may differ.", "known_errors": "Against PySCF's r²SCAN with all electrons in 11 small molecules, the gradients at In, Ga and Zn were on average 10 to 12% too small with the usual potentials, and 2 to 4% with semicore ones, which free the next s and p shells. With either they were about 4% too small at O, and 3% too large at H. In four cells of amorphous InGaZnO₄, semicore potentials raised In's by 10%, Ga's by 9% and Zn's by 4%. No value here is corrected for that. In five defects' cells with the usual potentials, a cutoff of 600 eV or four k-points moved an element's in r²SCAN by under 1% on average. No larger cell was tried, and no second code has repeated a film.", "lab_check": "Against seven measured couplings of Zn, Ga and O in crystalline oxides and hydroxides, r²SCAN's median miss was 20%, which misses our bar of 15%, LAK's 20% and HSE06's 18%. r²SCAN's were 20 to 26% too small at three Ga, 43% at the one Zn, and up to 17% too large at three O. With semicore potentials, which we tried afterwards, its median miss was 18%. We found none at In or H, or in a film.", "series": "Quadrupole couplings: added H atoms in amorphous In–Zn oxide (In:Zn = 2:1)", "cell": {"name": "cell 1, site 95", "atoms_with_no_defect": "In48 Zn24 O96", "side_Å": 13.05, "film's_density_g/cm³": 6.48}, "charge": "+1", "hydrogen_is": "a hydroxyl", "atoms_within_4_Å_of_the_defect_or_described_below,_by_their_numbers_in_this_cell,_xyz_in_Å": "H 168: 0.00 0.00 0.00; O 164: -0.49 0.08 -0.84; O 95: 0.92 -0.61 1.49; Zn 53: 0.60 1.11 -2.26; In 25: -0.50 0.59 2.47; In 6: -0.55 -1.87 -1.93; O 148: -0.71 2.35 1.32; In 18: 0.36 -2.67 1.45; O 73: 0.51 -3.04 -0.59; In 23: -2.39 0.92 -1.84; O 140: 2.46 1.50 -1.58; O 98: -2.48 -0.26 2.14; O 123: 1.01 -0.61 -3.17; O 94: -0.75 2.48 -2.46; O 110: -1.74 -0.62 -3.08; In 41: 3.07 -0.93 1.67; O 156: -2.68 -2.36 -0.99; O 79: -1.64 -2.99 1.47; O 100: 3.57 -1.28 -0.41; In 16: -1.23 3.63 -0.47; O 147: 2.32 2.45 1.93; In 43: 3.03 -0.68 -2.44; In 26: -3.66 -1.36 0.66", "about_this_form": ["The film doesn't go back once this defect is undone, so its changes include a lasting rearrangement."], "nuclei": [{"nucleus": "²H of atom 168", "is": "a hydroxyl's H", "neighbours_(and_how_many_O_each_metal_has)": "nearest O at 0.980 and 1.85 Å; its O has Zn at 2.06 Å (4 O), In at 2.23 Å (6 O), In at 2.31 Å (6 O)", "C_Q_MHz": {"r²SCAN": 0.249, "LAK": 0.248, "HSE06": 0.25}, "η": {"r²SCAN": 0.01, "LAK": 0.01, "HSE06": 0.01}}, {"nucleus": "¹⁷O of atom 164", "is": "a hydroxyl's O", "neighbours_(and_how_many_O_each_metal_has)": "Zn at 2.06 Å (4 O), In at 2.23 Å (6 O), In at 2.31 Å (6 O); H at 0.980 Å", "from_the_defect_Å": 0.98, "in_the_perfect_film": "Zn at 2.07 Å (4 O), In at 2.12 Å (4 O), In at 2.17 Å (6 O), In at 2.24 Å (6 O)", "moved_from_there_Å": 0.3, "in_the_perfect_film_in_r²SCAN": {"C_Q_MHz": -1.42, "η": 0.36}, "C_Q_MHz": {"r²SCAN": -5.69, "LAK": -5.85, "HSE06": -5.8}, "η": {"r²SCAN": 0.14, "LAK": 0.12, "HSE06": 0.16}}, {"nucleus": "¹¹⁵In of atom 6", "is": "the most changed metal within 4 Å", "neighbours": "O at 2.07, 2.07, 2.20, 2.23, 2.35 and 2.38 Å; nearest metal Zn at 3.21 Å", "from_the_defect_Å": 2.74, "in_the_perfect_film": "O at 2.05, 2.07, 2.21, 2.24, 2.29 and 2.42 Å; nearest metal Zn at 3.08 Å", "moved_from_there_Å": 0.15, "in_the_perfect_film_in_r²SCAN": {"C_Q_MHz": -327, "η": 0.12}, "C_Q_MHz": {"r²SCAN": -316, "LAK": -316, "HSE06": -334}, "η": {"r²SCAN": 0.62, "LAK": 0.61, "HSE06": 0.61}}], "other_atoms_within_4_Å": {"columns": "the atom (and its neighbours), its distance from the defect in Å, C_Q in MHz in the perfect film in r²SCAN, the same here in r²SCAN, LAK and HSE06, and η here in r²SCAN", "rows": ["O 95 (In3) 1.85 5.53 4.06 3.80 4.29 0.62", "Zn 53 (4 O) 2.59 19.8 -20.3 -20.7 -21.3 0.82", "In 25 (5 O, was 4 O) 2.59 191 -117 -116 -121 0.26", "O 148 (In3Zn) 2.79 3.14 -3.70 -3.48 -3.89 0.76", "In 18 (5 O) 3.06 275 262 260 276 0.63", "O 73 (In3) 3.14 -4.19 -4.41 -4.16 -4.68 0.66", "In 23 (6 O) 3.16 -193 -286 -285 -301 0.96", "O 140 (In3Zn) 3.28 2.71 3.32 3.05 3.55 0.15", "O 98 (In4) 3.28 2.88 -3.05 -2.87 -3.21 0.66", "O 123 (In3Zn, was In2Zn) 3.38 -1.99 -3.14 -3.00 -3.30 0.56", "O 94 (In3Zn) 3.57 3.32 2.72 2.53 2.79 0.48", "O 110 (In3) 3.59 3.75 4.05 3.70 4.35 0.08", "In 41 (6 O) 3.61 191 149 147 157 0.44", "O 156 (In3Zn) 3.71 -2.92 -3.31 -3.15 -3.48 0.42", "O 79 (In3) 3.71 4.59 4.82 4.41 5.11 0.46", "O 100 (In4) 3.82 -1.93 -2.09 1.95 -2.25 0.92", "In 16 (5 O) 3.86 378 390 383 411 0.88", "O 147 (In2Zn) 3.89 5.00 5.09 4.69 5.35 0.63", "In 43 (6 O) 3.94 -259 -181 -179 -193 0.92", "In 26 (6 O) 3.96 201 -240 -239 -252 0.85"]}, "run_times": ["r²SCAN ground state, with core levels and field gradients, in VASP, 2 runs (168 to 169 atoms): 417 to 677 s each on 16 vCPUs (AMD EPYC).", "LAK ground state, with core levels and field gradients, in VASP (169 atoms): 973 s on 16 vCPUs (Intel Xeon).", "HSE06 ground state, with core levels and field gradients, in VASP (169 atoms): 2,111 s on 16 vCPUs (Intel Xeon)."]}